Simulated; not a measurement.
{"formula": "FrRbAg2F5", "space_group": "P4/mmm", "property": "band gap", "method": {"name": "HSE06, without phonons or spin–orbit coupling", "program": "dft", "known_error": "In our tests HSE06 closed several narrow gaps, of up to 0.3 eV, and an optical one of 0.75 eV. A zero can also be false where the real crystal has a lower symmetry."}, "notes": ["The calculation keeps the crystal's symmetry, so it could miss a gap that needs orbitals or charges to order, or atoms to pair.", "The remaining notes are on the crystal's structure and ground state.", "Nearly all the compounds of Fr from which the hull is built are copies of like elements' compounds, so a missing competing phase is likelier than usual.", "Without a U, r²SCAN can turn an insulating oxide or halide with moments into a metal.", "r²SCAN can give a metal moments that are too large, or that the real one lacks, and can choose the wrong order."], "caution": "Some of these results are doubtful; see the notes after them.", "structure": {"cell": {"a": 4.403, "c": 8.702}, "sites": [["Fr", "1a", 0, 0, 0], ["Rb", "1b", 0, 0, 0.5], ["Ag", "2h", 0.5, 0.5, 0.2721], ["F", "1c", 0.5, 0.5, 0], ["F", "4i", 0, 0.5, 0.2941]], "relaxed_in": "r²SCAN", "starting_structure": "a guess, made by putting other elements into another crystal's structure, with its cell estimated from like compounds, by learned potentials and a fit to DFT's volumes"}, "values": {"band_gap_eV": 0.0}, "ground_state": {"method": "r²SCAN", "program": "dft", "energy_above_hull_meV_per_atom": 4, "band_gap_eV": 0.0, "band_gap_with_spin_orbit_eV": 0.0, "magnetic_order": "ferromagnetic", "kind_of_order_is_decided_in_this_method": false}, "notes_on_the_results": {"notes": ["HSE06 loses the moments that r²SCAN has, so its result is for a state without any.", "The remaining notes are on the crystal's structure and ground state.", "The magnetic order is undecided, since the lowest states are too close to rank with confidence."]}, "run_times": {"this_property": ["HSE06 single point with band energies (9 atoms, 108 k-points, bands at 5 k-points, spin-polarised): 32 s on 32 vCPUs (Intel Xeon).", "PBEsol+U single point (9 atoms, 18 k-points, spin-polarised): 13 s on 4 vCPUs (Intel Xeon).", "HSE06 single point (9 atoms, 108 k-points, spin-polarised): 15 s on 16 vCPUs (AMD EPYC).", "Together these used 22 vCPU-minutes."]}}